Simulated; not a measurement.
{"formula": "Ce3Pt4", "space_group": "R-3", "property": "magnetic ground state among collinear orders", "method": {"name": "r²SCAN", "program": "dft", "known_error": "On compounds of Ce, Yb and the actinides in our tests, it told rightly whether a magnet has a net moment or is an antiferromagnet in 29 of 41, and gave moments to 30 of 43 that have no magnetic order."}, "notes": ["The moments are spins alone, and a site's is that within a sphere whose radius is about 0.4 of its atom's shortest bond.", "The values with spin–orbit coupling rest on a further run, with no atom moved and the spins started along c. All the others leave it out. A small change in Ce's spin doesn't show that the coupling matters little.", "The polarisation is averaged over about 0.1 eV.", "r²SCAN leaves the 4f electron of trivalent Ce at the Fermi level, which can make an insulator a metal. A partly filled 4f shell has several states in r²SCAN, and a calculation can end in one that is up to 0.1 eV per atom above the lowest.", "r²SCAN can give a metal moments that are too large, or that the real one lacks, and can choose the wrong order.", "The moment on Ce is the spin alone, without the orbital moment, which opposes the spin and is usually larger."], "caution": "Some of these results are doubtful; see the notes after them.", "structure": {"cell": {"a": 13.697, "c": 5.741}, "sites": [["Ce", "18f", 0.0437, 0.2095, 0.241], ["Pt", "3a", 0, 0, 0], ["Pt", "3b", 0, 0, 0.5], ["Pt", "18f", 0.0565, 0.2776, 0.7212]], "relaxed_in": "r²SCAN", "starting_structure": "a calculated one from the Materials Project"}, "values": {"magnetic_order": "ferromagnetic", "kind_of_order_is_decided_in_this_method": false, "net_moment_μB_per_formula_unit": 2.89, "magnetisation_T": 0.22, "site_moments_μB": {"Ce": 0.86}, "spin_polarisation_at_fermi_level_percent": 62, "with_spin_orbit": {"sizes_of_spin_moments_μB": {"Ce": 0.79}, "net_spin_moment_μB_per_formula_unit": 2.63}, "without_it_on_the_same_k_points": {"sizes_of_spin_moments_μB": {"Ce": 0.86}, "net_spin_moment_μB_per_formula_unit": 2.84}, "list_of_orders": [{"order": "parallel spins", "energy_meV_per_magnetic_atom": 0}, {"order": "spins opposed in 1/3 of the Ce–Ce pairs at 3.54 Å and none at 3.96 Å", "energy_meV_per_magnetic_atom": 2.7}, {"order": "spins opposed in 2/3 of the Ce–Ce pairs at 3.54 Å and all at 3.96 Å", "energy_meV_per_magnetic_atom": 2.9}, {"order": "spins opposed in 1/3 of the Ce–Ce pairs at 3.54 Å and 1/3 at 3.96 Å", "energy_meV_per_magnetic_atom": 4.4}, {"order": "spins opposed in all of the Ce–Ce pairs at 3.54 Å and none at 3.96 Å", "energy_meV_per_magnetic_atom": 4.5}]}, "ground_state": {"method": "r²SCAN", "program": "dft", "energy_above_hull_meV_per_atom": 4}, "notes_on_the_results": {"notes": ["By their coarse meshes of k-points, the list's energies can be several meV off.", "The magnetic order is undecided, since the lowest states are too close to rank with confidence. One of them has opposed spins and no net moment, and the values are for another.", "This is the lowest state found from 14 collinear starts. The list's distances and energies, per Ce, are from rougher runs with fewer k-points, on the structure relaxed from parallel spins. The list leaves out further states, from +4.6 up."]}}